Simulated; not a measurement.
{"formula": "Na3Cr3SnO8", "space_group": "R-3m", "property": "relaxed structure and formation energy", "method": {"name": "r²SCAN+U (U = 1 eV on Cr)", "program": "dft", "known_error": "On oxides and halides with a U in our tests, it missed measured formation enthalpies by 0.03 eV per atom and volumes by 1% on average. Its competing phases and elements may have used any of our builds. Put on one zero, their energies agreed within 0.13 meV per atom in nine of ten, but about one magnetic run in fifty ended in another state."}, "notes": ["A learned potential took the relaxation's first steps, and DFT finished it. No distortion of lower symmetry was looked for, except any that an order of spins or orbitals brings, so the crystal may be unstable against one.", "The values with spin–orbit coupling rest on a further run, with no atom moved and the spins started along c. All the others leave it out.", "The hull is built from a list of measured and predicted phases of these elements, in the same method. Most of those were relaxed by a learned potential and then loosely by DFT, which in a few left the potential's cell as it was.", "The energies of the metals with a U, and of O₂, F₂ and Cl₂, each have a shift that is fitted to measured formation enthalpies.", "A label such as O1 counts that element's sites, in the structure's order.", "The formation energy is relative to bcc Na, Cr's fitted energy, grey Sn and O₂'s fitted energy.", "Our list of phases has no other structure of this formula, so none was compared.", "Its gap is called direct or indirect in the zone of the magnetic cell, which is twice as large as the crystal's primitive cell and folds its bands.", "In our tests on oxides, the gap in r²SCAN with a U missed measured ones by 0.5 eV on average, and was about as often too wide as too narrow.", "r²SCAN+U can choose the wrong magnetic order, or give one to a crystal that really has none."], "caution": "Some of these results are doubtful; see the notes after them.", "structure": {"cell": {"a": 6.028, "c": 16.262}, "sites": [["Na", "9d", 0.5, 0, 0.5], ["Cr", "9e", 0.5, 0, 0], ["Sn", "3a", 0, 0, 0], ["O", "6c", 0, 0, 0.2692], ["O", "18h", 0.1644, 0.8356, 0.6015]], "relaxed_in": "r²SCAN+U (U = 1 eV on Cr)", "before_relaxation": {"source": "a calculated one from the Alexandria database", "space_group": "R-3m", "cell": {"a": 6.136, "c": 16.538}, "sites": [["Na", "9d", 0.5, 0, 0.5], ["Cr", "9e", 0.5, 0, 0], ["Sn", "3a", 0, 0, 0], ["O", "6c", 0, 0, 0.2695], ["O", "18h", 0.1647, 0.8353, 0.6016]]}}, "values": {"formation_energy_eV_per_atom": -2.167, "energy_above_hull_meV_per_atom": 45, "band_gap_eV": 3.3, "gap_is_direct": false, "least_direct_gap_eV": 3.4, "density_g_per_cm3": 4.59, "volume_Å3_per_atom": 11.37, "magnetic_order": "antiferromagnetic", "kind_of_order_is_decided_in_this_method": true, "net_moment_μB_per_formula_unit": 0.0, "formation_energy_with_spin_orbit_eV_per_atom": -2.166, "band_gap_with_spin_orbit_eV": 3.3, "dimensions_of_bonding": 3, "is_polar": false, "nearest_neighbours_Å": {"Cr–O": 2.03, "Sn–O": 2.06, "Na–O": 2.41}, "neighbours": {"Na": "6 O at 2.41 Å [NaO₆ octahedron, angles 77 to 103°]", "Cr": "6 O at 2.03 Å [CrO₆ octahedron, angles 84 to 96°]", "Sn": "6 O at 2.06 Å [SnO₆ octahedron, angles 84 to 96°]", "O1": "3 Cr at 2.03 Å and 3 Na at 2.41 Å", "O2": "2 Cr at 2.03 Å, 1 Sn at 2.06 Å and 2 Na at 2.41 Å"}, "shortest_distances_of_other_pairs_Å": {"Na–Na": 3.01, "Cr–Cr": 3.01, "Cr–Sn": 3.01, "Na–Cr": 3.22, "Na–Sn": 3.22}, "lowest_mixture_of_other_formulas": [{"formula": "NaCrO2", "space_group": "R-3m", "share_of_atoms": 0.8, "formation_energy_eV_per_atom": -2.273, "structure_is_from": "the Materials Project"}, {"formula": "SnO2", "space_group": "P4_2/mnm", "share_of_atoms": 0.2, "formation_energy_eV_per_atom": -1.968, "structure_is_from": "the Materials Project"}], "energy_above_that_mixture_meV_per_atom": 45}, "notes_on_the_results": {"notes": ["Through its 6 O, Na shares edges with 4 Na, 4 Cr and 2 Sn, and corners with 6 Cr. Through its 6 O, Cr shares edges with 4 Na, 4 Cr and 2 Sn, and corners with 6 Na. Through its 6 O, Sn shares edges with 6 Na and 6 Cr.", "In its magnetic order, a distortion shifts atoms by up to 0.01 Å, which is averaged out in the structure that is given.", "Occupations of the d shells' natural orbitals, out of 1 for each spin, with U = 1 eV on Cr: Cr, majority 0.99 × 2, 0.98, 0.31 × 2 and minority 0.24, 0.23, 0.09, 0.08 × 2."]}, "run_times": {"relaxation_and_ground_state": ["The learned potential PET-OMat, first guess at the structure, which DFT may not use (15 atoms): 10 s on 4 vCPUs (AMD EPYC).", "r²SCAN+U single point, 7 runs: from 9 s (15 atoms, 50 k-points, light settings) to 33 s (15 atoms, 6×6×6 k-mesh, spin-polarised) on 4 vCPUs (Intel Xeon), summing to 1.9 min.", "r²SCAN+U single point, 6 runs (spin-polarised): from 5 s (30 atoms, 32 k-points, light settings) to 29 s (30 atoms, 108 k-points) on 16 vCPUs, summing to 76 s.", "r²SCAN+U relaxation, 3 runs (spin-polarised): from 5 s (15 atoms, 4×4×4 k-mesh, 6 steps) to 32 s (30 atoms, 30 k-points, 4 steps) on 16 vCPUs, summing to 47 s.", "r²SCAN+U single point with band energies, 4 runs (30 atoms, spin-polarised): from 9 s (24 k-points, bands at 10 k-points) to 58 s (108 k-points, bands at 23 k-points) on 16 vCPUs, summing to 1.9 min.", "r²SCAN+U+SOC single point with band energies (30 atoms, 24 k-points, bands at 10 k-points): 23 s on 16 vCPUs (AMD EPYC).", "Together these used 78 vCPU-minutes."]}}